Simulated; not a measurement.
{"title": "On bare CoO(100), NbF₅ converts the oxide: one Co atom leaves with F ligands, and the rest of the reagent stays", "sort": "conversion", "process": "A model of a step in thermal atomic layer etching. Materials and reagents are varied systematically, so this pair needn't be a known or workable etch.", "surface": "bare CoO(100). The reacting atom is one of the top Co atoms, chosen for its low coordination. It starts with 5 O as neighbours.", "notation": "Each energy is that of its equation's right side less the left, so it's negative where energy is released. What isn't in square brackets is a gas.", "series": [{"series": "On oxides, NbF₅ converts the oxide: a metal atom leaves with F ligands, and the rest of the reagent stays", "what_changes": "the surface", "here": "bare CoO(100)"}, {"series": "On the (100) face of a rock-salt oxide, NbF₅ converts the oxide: a metal atom leaves with F ligands, and the rest of the reagent stays", "what_changes": "the compound", "here": "CoO"}, {"series": "On bare CoO(100), a reagent converts the oxide: one Co atom leaves with F ligands, and the rest of the reagent stays", "what_changes": "the reagent", "here": "NbF₅"}], "method": {"slab": "The slab was cut from the crystal, at r²SCAN+rVV10's lattice, as a stoichiometric and nonpolar one whose ending the learned potential PET-MAD chose. Both its sides were relaxed in r²SCAN+rVV10 before its lowest atoms were held. Its ions start in high spin, in an antiferromagnetic order. The searches for lower electronic states keep that order, and no Hubbard U is used. For this record DFT relaxed all but the 32 held atoms of the slab's 128 (Co₆₄O₆₄), in a periodic cell of 11.94 by 12.27 Å at 76° (1.42 nm²) that is 25 Å high.", "dft": "Plane-wave PAW DFT in our DFT code, with a cutoff of 570 eV (around which the plane waves fade out), the Γ point alone, Gaussian smearing of 0.02 eV and a dipole correction. Each gas is one molecule in a box, at the same cutoff. Structures were converged on r²SCAN+rVV10's own forces, to 0.03 eV/Å unless a doubt says otherwise, by our optimiser, in which a learned potential only chooses the next point. Each energy is then a single point with a search for lower electronic states, magnetic ones included. The values in HSE06-D3(BJ), rev-vdW-DF2 and RPBE are such single points on r²SCAN+rVV10's structures, and not those methods' own minima or saddles. RPBE has no dispersion term, so can put a state that dispersion binds, as it does a large adsorbed molecule, far too high. VASP 6.6.1 repeated r²SCAN+rVV10's single points, with its own PAW datasets and a cutoff of 600 eV.", "search": "Each changed surface was searched with the potential PET-MAD-S 1.6, learned from r²SCAN without spin, with D3(BJ) added, in 528 relaxations from random starts, short hot dynamics, ligands placed anew and hops of anions. That potential was shown Mg in place of Co. The lowest forms were then annealed and ranked again by a second learned potential, for further starts. Only forms in which every ligand is whole and bonded to some metal atom or the new centre, and no other metal atom has moved by over 1.6 Å, were counted. Those counts include a deeper search, from new starts and with more moves of anions, for the surface with 1 Nb in place of its Co atom, and 3 F adsorbed. Molecules' shapes and spins were searched with the learned potential OrbMol-v2. DFT relaxed the lowest one or few of each, and its own lowest is given. A lower form may exist."}, "known_errors": ["This sort of step hasn't been checked against measurements on surfaces.", "A search with twice the effort and another seed led DFT to a form of one of the changed surfaces over 0.1 eV lower in 11 of 46 repeated cases (by up to 1.33 eV). Those repeats were made without any deeper search. On halides, slabs with 1.5 to 2.1 times the atoms changed 12 cases' energies by 0.076 eV on average (2.1% of their mean size), and by at most 0.22. VASP, on the same structures and where it found the same total moments, changed 26 cases' energies by 0.035 eV on average (1.3% of their mean size), and by at most 0.18. A finer k-mesh changed 24 cases' energies by 0.007 eV on average (0.2% of their mean size), and by at most 0.08.", "With two or more ligands on the atom, one search alone can miss a far lower form. ", "Molecules and crystals passed our check of the changes between like cases, against measured or tabulated enthalpies, which include the vibrations that these energies lack. r²SCAN+rVV10's mean errors, with their shares of the enthalpies' mean size, were 0.17 eV (5%) for 19 sublimations of halides, 0.10 eV (9%) for 13 gaseous dimers and adducts, 0.31 eV (33%) for 9 gas reactions that each exchange two to four F for Cl (half of it from InF₃ alone) and 0.33 eV (35%) for 4 reactions that form gaseous acetylacetonates. In the first two groups its values mostly lie above the enthalpies. On r²SCAN+rVV10's structures the four shares were 4, 8, 50 and 52% in HSE06-D3(BJ); 11, 10, 39 and 46% in rev-vdW-DF2; 43, 42, 41 and 53% in RPBE; 4, 5, 35 and 24% in ωB97M-V.", "Energies are electronic ones, extrapolated to no smearing, with no zero-point, thermal or entropy terms and no spin–orbit coupling. They hold for this slab and coverage, and the slab's size wasn't varied for this case.", "These are differences between minima. No barrier was calculated, nor any decomposition of the ligands, and each gas is the one written molecule, though some would condense or form larger ones.", "A conversion counts from the free reagent and the bare surface, so it includes the binding of all that stays. The merely adsorbed reagent may lie far lower, so a negative value doesn't show that the oxide is etched."], "values": [{"quantity": "energy of the conversion", "definition": "[the starting surface] + NbF₅ → [the surface with 1 Nb in place of its Co atom, and 3 F adsorbed] + CoF₂", "eV": {"r²SCAN+rVV10": 0.33, "HSE06-D3(BJ)": 0.31, "rev-vdW-DF2": 0.12, "RPBE": 0.74, "r²SCAN+rVV10 in VASP": null}, "agreement": "The 3 methods with dispersion agree on the sign, and span 0.21 eV, or 64% of r²SCAN+rVV10's value. RPBE, without dispersion, has the same sign as r²SCAN+rVV10."}], "notes": ["In rev-vdW-DF2 a slab has next to no gap where r²SCAN+rVV10 gives it one, so those values are less sure.", "HSE06-D3(BJ)'s values are less sure, since the program warned of the starting surface and the surface with 1 Nb in place of its Co atom, and 3 F adsorbed (dispersion reference change).", "D3's coefficients for Co switch near these structures, by a step of about 0.08 eV for each such atom, so HSE06-D3(BJ)'s values, and any that build on them, are less sure.", "RPBE's values are less sure, since the program warned of CoF₂ (changed orbitals).", "VASP gave no energy for the starting surface and the surface with 1 Nb in place of its Co atom, and 3 F adsorbed. Its self-consistent calculation didn't converge in its time."], "states": {"about": "All of these are r²SCAN+rVV10's, unless a key names another method. An atom's number is its place in the cell, and a bonded neighbour is any atom within about 1.3 times the sum of the covalent radii. Atoms' moments are Hirshfeld's. A slab's gap and edges are those of the whole thin slab at its k-points, surface states and underside included, so they aren't the material's own. Where a molecule has no bound empty level, its LUMO is a state of its box. The dipole is the whole cell's, and is positive where its positive end is on top. Numbers differ from state to state. Positions are those of the reacting atom, its ligands and their bonded neighbours, or of the atoms around a vacancy, with the vacuum along +z.", "each": [{"state": "the starting surface", "formula": "Co₆₄O₆₄", "bonded_neighbours_Å": {"Co55": "O103 2.09, O106 2.09, O81 2.10, O108 2.12, O105 2.12"}, "bonds_that_tie_it_to_the_surface_Å": {"Co55": [2.09, 2.09, 2.1, 2.12, 2.12]}, "bader_charges_e": {"Co55": 1.3}, "moments_muB": {"cell": 0.0, "Co55": 2.58, "sizes on the other Co": "2.53 to 2.58"}, "gap_eV": {"r²SCAN+rVV10": 1.05, "HSE06-D3(BJ)": 3.11}, "band_edges_from_the_vacuum_eV": {"r²SCAN+rVV10": {"highest_filled": -4.02, "lowest_empty": -2.96}, "HSE06-D3(BJ)": {"highest_filled": -5.07, "lowest_empty": -1.96}}, "dipole_e_Å": -0.01, "positions_Å": "Co55 2.99 6.04 12.30; O81 2.99 5.98 10.21; O103 1.49 7.51 12.33; O105 1.49 4.53 12.33; O106 4.48 7.51 12.33; O108 4.48 4.53 12.33"}, {"state": "NbF₅", "formula": "NbF₅", "bonded_neighbours_Å": {"Nb1": "F4 1.84, F6 1.84, F5 1.84, F3 1.87, F2 1.87"}, "bader_charges_e": {"Nb1": 3.08, "F6": -0.6}}, {"state": "the surface with 1 Nb in place of its Co atom, and 3 F adsorbed", "formula": "Co₆₃NbO₆₄F₃", "other_starts_relaxed_by_dft_lie_higher_by_eV": [0.3, 0.36, 0.37], "bonded_neighbours_Å": {"Nb128": "F129 1.87, F130 2.14, O105 1.92, O107 1.93, O80 2.20, O102 2.25, O104 2.30"}, "bonds_that_tie_it_to_the_surface_Å": {"Nb128": [1.92, 1.93, 2.2, 2.25, 2.3]}, "ligands'_bonds_to_metal_atoms_Å": ["F: F129–Nb128 1.87", "F: F130–Co59 1.94, F130–Nb128 2.14", "F: F131–Co51 1.93, F131–Co59 1.97"], "bader_charges_e": {"Nb128": 2.87, "F129": -0.64, "F130": -0.74, "F131": -0.74, "sum over the ligands": -2.12}, "moments_muB": {"cell": -3.0, "Nb128": -0.08, "sizes on the other Co": "2.52 to 2.59"}, "gap_eV": {"r²SCAN+rVV10": 1.05, "HSE06-D3(BJ)": 3.16}, "band_edges_from_the_vacuum_eV": {"r²SCAN+rVV10": {"highest_filled": -4.83, "lowest_empty": -3.78}, "HSE06-D3(BJ)": {"highest_filled": -5.96, "lowest_empty": -2.8}}, "dipole_e_Å": -0.66, "positions_Å": "Co51 9.28 6.00 12.45; Co59 6.82 6.02 13.16; O80 3.05 5.99 10.48; O102 1.60 7.43 12.30; O104 1.56 4.60 12.31; O105 4.26 7.66 12.27; O107 4.25 4.38 12.28; Nb128 3.33 6.03 12.66; F129 2.55 6.02 14.37; F130 5.04 6.02 13.94; F131 8.49 6.04 14.21"}, {"state": "CoF₂", "formula": "CoF₂", "other_starts_relaxed_by_dft_lie_higher_by_eV": [0.0], "bonded_neighbours_Å": {"Co1": "F3 1.71, F2 1.71"}, "bader_charges_e": {"Co1": 1.3, "F2": -0.65, "F3": -0.65}, "moments_muB": {"molecule": 3.0, "Co1": 2.65, "F2": 0.17, "F3": 0.17}, "homo_lumo_gap_eV": {"r²SCAN+rVV10": 1.39, "HSE06-D3(BJ)": 4.07}, "positions_Å": "Co1 8.00 8.00 8.00; F2 9.27 8.11 9.15; F3 6.74 7.90 6.85"}]}, "run_times": ["r²SCAN+rVV10 relaxation in our DFT code, with the learned potential PET-MAD choosing the steps, 5 runs (128 to 131 atoms): 1,036 to 2,816 s each on 16 vCPUs (AMD EPYC).", "r²SCAN+rVV10 single point in our DFT code, with a search for lower electronic states, 5 runs (128 to 131 atoms): 737 to 2,277 s each on 16 vCPUs (AMD EPYC).", "search for low forms with the learned potential PET-MAD and D3(BJ), 4 runs (129 to 131 atoms): 1,459 to 2,481 s each on 16 vCPUs (AMD EPYC).", "search for low forms with the learned potential PET-MAD and D3(BJ) (128 atoms): 2,340 s on 32 vCPUs (AMD EPYC).", "rev-vdW-DF2 single point in our DFT code, with a search for lower electronic states, 2 runs (128 to 131 atoms): 273 to 277 s each on 16 vCPUs (AMD EPYC).", "RPBE single point in our DFT code, with a search for lower electronic states, 2 runs (128 to 131 atoms): 373 to 866 s each on 16 vCPUs (AMD EPYC).", "HSE06-D3(BJ) single point in our DFT code, with a search for lower electronic states, 2 runs (128 to 131 atoms): 78 to 233 s each on one H200.", "search for a molecule's low forms with the learned potential OrbMol-v2, 2 runs (3 to 6 atoms): 16 to 26 s each on 8 vCPUs (AMD EPYC).", "r²SCAN+rVV10 relaxation of a molecule in our DFT code, with the learned potential OrbMol-v2 choosing the steps, 3 runs (3 to 6 atoms): 16 to 204 s each on 16 vCPUs (AMD EPYC).", "r²SCAN+rVV10 single point of a molecule in our DFT code, with a search for lower electronic states, 3 runs (3 to 6 atoms): 39 to 192 s each on 8 vCPUs (AMD EPYC).", "rev-vdW-DF2 single point of a molecule in our DFT code, with a search for lower electronic states, 2 runs (3 to 6 atoms): 20 to 92 s each on 8 vCPUs (AMD EPYC).", "RPBE single point of a molecule in our DFT code, with a search for lower electronic states, 2 runs (3 to 6 atoms): 11 to 57 s each on 8 vCPUs (AMD EPYC).", "HSE06-D3(BJ) single point of a molecule in our DFT code, with a search for lower electronic states, 2 runs (3 to 6 atoms): 12 to 25 s each on one H200.", "ωB97M-V single point of a molecule in our DFT code, with a search for lower electronic states, 2 runs (3 to 6 atoms): 12 to 19 s each on one H200.", "anneals by molecular dynamics, and relaxations with a learned potential, and not DFT (131 atoms): 178 s on one shared H100."]}